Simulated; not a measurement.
{"series": "The residual resistivity of metals with W on sites of the host, about 3 for each 100 of all the crystal's sites", "what_changes": "the host", "about": "These values are gathered from the members' own records, and the series may have further members that aren't given here. A pair of members is compared in the methods that have both. The methods disagree on it if two put it in opposite orders, each by more than any stated margin, and it's otherwise too close to tell if one is within that margin. Signs are counted likewise. A percentage is null where the mean size is within the margin. Agreement between methods doesn't show that they're right.", "quantities": [{"quantity": "the residual resistivity, in µΩ·cm", "methods_and_checks": ["The Kubo–Greenwood formula on plane-wave DFT in VASP, with our own extrapolation from an added scattering rate η to none, in three random supercells of about 200 sites, with their atoms at rest after relaxations by a learned potential and then PBEsol. The cells' scatter leaves a value unsure by several per cent or more, in all the methods alike, so close members' order is unsure. We didn't calculate whether a crystal would hold so much disorder. We compared about 680 of our results with about 3 defects for each 100 sites, in PBEsol, with the dilute limit by another method and program, which they needn't match exactly. In hosts with ample carriers, about 530 defects with no spin gave a median of 0.99 times that limit, with four fifths between 0.78 and 1.22 times, and all between 0.3 and 2.5. Another 70 weak scatterers, whose limit is under 5 µΩ·cm, gave 0.8 to 2.3 times, and 34 that were run with spin 0.2 to 1.9. In semimetals and other hosts with few carriers, 46 gave 0.1 to 3.3 times. That leaves out the cases that we call unresolved and ten whose guests lay in another place, and no larger amount was compared. The functionals share these errors, so their spread is no bound on them. This method narrowly passed its lab check on crystals. r²SCAN (or PBEsol, for three with moments) was off by a factor of 1.32 on average, where our limit for passing is 1.35, against the measured residual resistivities of 21 crystals with 2 to 26% of vacancies or solutes. It gave 0.6 to 1.3 times the measured value, but 3.5 times for one nitride whose perfect crystal is unstable. It put in the right order all ten pairs that differ only in amount, and whose measured values differ by over 20%. None had interstitials or exchanged atoms, and none was of NiAl, TiN, Ru, Mo, Rh or Ir."], "members": [{"member": "Cu (fcc), with 2.9 for each 100 of all its sites", "note": "In r²SCAN, PBEsol and LDA the cells differ so much that the value is over 15% unsure.", "r²SCAN": 41.0, "PBEsol": 41.4, "LDA": 41.6}, {"member": "Al (fcc), with 2.9 for each 100 of all its sites", "r²SCAN": 20.8, "PBEsol": 20.0, "LDA": 19.7}, {"member": "Ir (fcc), with 2.9 for each 100 of all its sites", "note": "Spin–orbit coupling, which these values lack, raised the resistivity of a lone defect of their sort by 26% in our other runs.", "r²SCAN": 6.3, "PBEsol": 5.9, "LDA": 5.9}, {"member": "Rh (fcc), with 2.9 for each 100 of all its sites", "r²SCAN": 7.1, "PBEsol": 6.8, "LDA": 6.8}, {"member": "Ru (hcp), with 3.1 for each 100 of all its sites", "r²SCAN": 4.7, "PBEsol": 4.5, "LDA": 4.4}], "agreement": {"margin": 2.0, "all methods": {"on_each_member's_sign": {"agree": 5, "disagree": 0}, "on_each_pair's_order": {"agree": 8, "disagree": 0, "too_close_to_tell": 2}}, "PBEsol against r²SCAN": {"on_each_member's_sign": {"agree": 5, "disagree": 0}, "on_each_pair's_order": {"agree": 8, "disagree": 0, "too_close_to_tell": 2}, "mean_difference": -0.26, "mean_absolute_difference_as_percent_of_the_mean_size": 2.6, "mean_absolute_difference_in_changes_between_members_as_percent_of_their_mean_size": 3.0}, "LDA against r²SCAN": {"on_each_member's_sign": {"agree": 5, "disagree": 0}, "on_each_pair's_order": {"agree": 8, "disagree": 0, "too_close_to_tell": 2}, "mean_difference": -0.3, "mean_absolute_difference_as_percent_of_the_mean_size": 3.4, "mean_absolute_difference_in_changes_between_members_as_percent_of_their_mean_size": 4.0}}}]}